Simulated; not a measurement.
{"series": "Knocking H, kicked with any ligands of its own, off bare Ge(100), with buckled dimers (p(2×2)), along the normal, after a modification (2 in the cell, or 1.6 per nm²)", "what_changes": "the modifier, and with it the site", "about": "These values are gathered from the members' own records, and the series may have further members that aren't given here. A pair of members is compared in the methods that have both. The methods disagree on it if two put it in opposite orders, each by more than any stated margin, and it's otherwise too close to tell if one is within that margin. Signs are counted likewise. A percentage is null where the mean size is within the margin. Agreement between methods doesn't show that they're right.", "quantities": [{"quantity": "the least kick that takes it off, in eV", "methods_and_checks": ["Molecular dynamics in r²SCAN in VASP, on few k-points, with each threshold found to within 3%. Where surfaces are compared, each has one site, chosen for its few bonds to the host, and beside a foreign atom if any is. It needn't be the easiest site. A group's atoms all get the same velocity, and the threshold for a recoil of just one of them could be quite different. A sample was searched again in other functionals. Three thresholds in r²SCAN were checked against electron-beam damage. A threshold's largest part is the energy to free an atom, which was checked by 24 elements' cohesive energies, without zero-point or spin–orbit terms. In r²SCAN those are a mean of 0.36 eV (6%) off, and the differences between elements 0.51 eV (25%), of which 94% have the right sign. The three thresholds meet the marks that were set beforehand, but those differences miss theirs, of 20%, so a comparison between elemental solids is rough."], "members": [{"member": "added HCl: H from atom 72, with 1 bond to Ge", "r²SCAN": 3.21}, {"member": "added HF: H from atom 72, with 1 bond to Ge", "r²SCAN": 3.2}]}, {"quantity": "the frozen removal energy, in eV", "methods_and_checks": ["In VASP, on few k-points. The energy to take the kicked atoms far away with every atom frozen, theirs and the slab's, as single points on the r²SCAN structure. The slab and the free atoms are each neutral, and each the lowest that a few starting spins led to. The other methods start from r²SCAN's electronic states, and only rVV10 has long-range dispersion. Nothing relaxes, so it's more than a desorption energy. It can't be measured."], "members": [{"member": "added HCl: H from atom 72, with 1 bond to Ge", "r²SCAN": 3.15, "r²SCAN+rVV10": 3.16, "PBEsol": 3.12, "RPBE": 2.92, "HSE06": 3.13}, {"member": "added HF: H from atom 72, with 1 bond to Ge", "r²SCAN": 3.14, "r²SCAN+rVV10": 3.15, "PBEsol": 3.12, "RPBE": 2.91, "HSE06": 3.12}], "agreement": {"margin": 0.1, "all methods": {"on_each_member's_sign": {"agree": 2, "disagree": 0}, "on_each_pair's_order": {"agree": 0, "disagree": 0, "too_close_to_tell": 1}}, "r²SCAN+rVV10 against r²SCAN": {"on_each_member's_sign": {"agree": 2, "disagree": 0}, "on_each_pair's_order": {"agree": 0, "disagree": 0, "too_close_to_tell": 1}, "mean_difference": 0.01, "mean_absolute_difference_as_percent_of_the_mean_size": 0.3, "mean_absolute_difference_in_changes_between_members_as_percent_of_their_mean_size": null}, "PBEsol against r²SCAN": {"on_each_member's_sign": {"agree": 2, "disagree": 0}, "on_each_pair's_order": {"agree": 0, "disagree": 0, "too_close_to_tell": 1}, "mean_difference": -0.025, "mean_absolute_difference_as_percent_of_the_mean_size": 0.8, "mean_absolute_difference_in_changes_between_members_as_percent_of_their_mean_size": null}, "RPBE against r²SCAN": {"on_each_member's_sign": {"agree": 2, "disagree": 0}, "on_each_pair's_order": {"agree": 0, "disagree": 0, "too_close_to_tell": 1}, "mean_difference": -0.23, "mean_absolute_difference_as_percent_of_the_mean_size": 7.3, "mean_absolute_difference_in_changes_between_members_as_percent_of_their_mean_size": null}, "HSE06 against r²SCAN": {"on_each_member's_sign": {"agree": 2, "disagree": 0}, "on_each_pair's_order": {"agree": 0, "disagree": 0, "too_close_to_tell": 1}, "mean_difference": -0.02, "mean_absolute_difference_as_percent_of_the_mean_size": 0.6, "mean_absolute_difference_in_changes_between_members_as_percent_of_their_mean_size": null}}}]}